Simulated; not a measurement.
{"formula": "Zn3In2Se6", "space_group": "R3", "property": "self-trapping of a carrier as a small polaron", "of": {"carrier": "electron"}, "method": {"name": "r²SCAN+rVV10 supercell at one k-point, searched from several distortions in PBEsol, with the carrier's self-interaction avoided by taking its energy from an orbital of the distorted, neutral cell and its forces from a run with a twentieth of it, and corrected for the cell's size", "program": "VASP 6.6.1, with our DFT code for the permittivities, and pydefect 0.10.1 for the correction", "known_error": "In 34 cases in oxides and halides, of which only three were free holes, it agreed with measurement on whether a carrier traps itself."}, "notes": ["A starting distortion around a single atom was calculated for In, and for no other element.", "Only a few of the crystal's bonds and sites were distorted, so a trap elsewhere isn't ruled out.", "The remaining notes are on the crystal's structure and ground state.", "The gap in r²SCAN+rVV10 is typically 20 to 30% too narrow, by our tests."], "values": {"trapping_energy_eV": 0.0}, "structure": {"cell": {"a": 6.956, "c": 19.848}, "sites": [["Zn", "9b", 0.0016, 0.3139, 0], ["In", "3a", 0, 0, 0.1632], ["In", "3a", 0, 0, 0.4964], ["Se", "3a", 0, 0, 0.2957], ["Se", "3a", 0, 0, 0.6279], ["Se", "3a", 0, 0, 0.9503], ["Se", "9b", 0.0363, 0.3699, 0.456]], "relaxed_in": "r²SCAN+rVV10", "starting_structure": "a calculated one, made by putting other elements into a structure from the Materials Project or the Crystallography Open Database and relaxing it with the learned potential PET-OMat"}, "ground_state": {"method": "r²SCAN+rVV10", "program": "our DFT code", "energy_above_hull_meV_per_atom": 19, "magnetic_order": "none"}, "notes_on_the_results": {"notes": ["The supercell has 55 atoms, and its images lie 10.4 Å apart. In that cell, at one mean-value k-point, away from Γ, VASP relaxed three starting distortions with PBEsol, in which none bound the electron, and then the likeliest that hadn't stayed localised with r²SCAN+rVV10. In r²SCAN+rVV10, at that k-point, the undistorted cell's lowest empty orbital is 61% on Se and 36% on In, counting only what lies within spheres about the atoms, which would miss much of it if it is s-like.", "No self-trapped electron was found. Held on a single In (one with 4 Se neighbours), it costs 0.74 eV more than a free electron at the conduction-band bottom, and is on the verge of spreading out. So the trapping energy is given as 0. A large polaron, wider than the cell, isn't ruled out."]}, "run_times": {"this_property": ["Our DFT code, r²SCAN single point, 2 runs (11 atoms): 11 s (50 k-points) and 24 s (162 k-points) on 4 vCPUs (AMD EPYC).", "Our DFT code, r²SCAN single point with band energies, 3 runs (11 atoms, 50 k-points): from 11 s (bands at 3 k-points) to 23 s (bands at 40 k-points) on 4 vCPUs (AMD EPYC), summing to 49 s.", "Our DFT code, r²SCAN DFPT Γ-point phonons, permittivity and Born charges with their ground state (11 atoms, 98 k-points, further k-points of its own for the field's response): 72 s on 16 vCPUs (AMD EPYC).", "pydefect, finite-size charge corrections, 3 runs: 3 to 5 s each on 4 vCPUs, summing to 11 s."]}}